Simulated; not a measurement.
{"material": "amorphous Al₂Hf₂O₇ on Ge", "family": "amorphous insulators on silicon, germanium and other cubic channels", "design": {"channel": "Ge", "host": "Hf", "guest": "Al", "share": 0.5, "nitrogen": 0}, "what": "one cell of amorphous Al₂Hf₂O₇", "formula": "Al20Hf20O70", "method": "Quenched from the melt with the learned potential PET-MAD, which also gave the vibrations, and relaxed with its cell in r²SCAN (our DFT code). The gap with vibrations is from one snapshot, so its difference from the gap at rest is noisy. A gap is at Γ. It passes over one filled level for every 20 anions, and up to as many empty ones that are spread over fewer than ten atoms. The optical permittivity is from r²SCAN in VASP.", "check_against_measurements": {"summary": "This method failed its check, against internal photoemission from one group on 12 channels and photoemission from seven groups on silicon. Between channels, a change in the insulator's conduction edge over the channel's valence edge was 0.68 eV off (root mean square), where 0.5 was allowed and predicting no change gives 0.70. A change of insulator was 0.69 eV off for electrons, against 0.64, and 0.87 for holes, against 0.92. Without silica, both were about twice as far off as predicting no change. Against internal photoemission, the conduction edges of insulators other than silica lay 0.5 eV too low on silicon, on average, and 0.5 eV too high on germanium. Barriers for holes were 0.7 eV too high on average, and Al₂O₃'s and HfO₂'s on silicon 0.9 to 2.3 eV too high. Nine of the alloy channels weren't compared, SiGe among them. The channel's gap, which the barrier for electrons subtracts, is unchecked, as are the density, the permittivity and the bonds.", "properties": {}}, "caveats": ["By our own rule, a cell is partly crystallised if its cations' strongest Bragg peak is over half a perfect crystal's. Glassy ones have 0.15 to 0.4 of it, and some lie between.", "The hybrid's gaps of these glasses can miss those of real films by about 2 eV either way. Silica's is 9.9 eV against a measured 8.9 (Afanas'ev and Stesmans, 2000)."], "quench_ps": 14.7, "partly_crystallised": false, "density_g_cm3": 6.527, "optical_permittivity_zz": 3.569, "gap_ev": {"r2scan": 4.743, "hse06": 5.82, "dielectric_dependent_pbe0": 6.867, "dielectric_dependent_pbe0_with_vibrations": 6.683}, "cations": {"Al": {"anions_around": 4.35, "median_bond_angstrom": 1.793}, "Hf": {"anions_around": 6.65, "median_bond_angstrom": 2.139}}, "largest_force_left_ev_angstrom": 0.046, "structure_from_learned_potential": {"lattice_angstrom": [[10.991, 0.0, 0.0], [0.0, 10.991, 0.0], [0.0, 0.0, 10.991]], "sites_fractional": [["Al", 0.1361, 0.9908, 0.7273], ["O", 0.4941, 0.3355, 0.2952], ["O", 0.287, 0.9696, 0.6879], ["Hf", 0.5353, 0.3613, 0.4867], ["O", 0.6627, 0.0729, 0.968], ["Hf", 0.7334, 0.8661, 0.3512], ["O", 0.0309, 0.0569, 0.626], ["O", 0.261, 0.7887, 0.5281], ["Hf", 0.2431, 0.7274, 0.7659], ["O", 0.7484, 0.6722, 0.0808], ["O", 0.2175, 0.6919, 0.1315], ["O", 0.0999, 0.6624, 0.3728], ["O", 0.3886, 0.2278, 0.4789], ["Hf", 0.0026, 0.499, 0.6686], ["O", 0.0491, 0.3471, 0.5708], ["Al", 0.6204, 0.0168, 0.1049], ["O", 0.8687, 0.2229, 0.3586], ["Hf", 0.5531, 0.3719, 0.8555], ["O", 0.4819, 0.7143, 0.1517], ["O", 0.4468, 0.0133, 0.5164], ["Hf", 0.1312, 0.5354, 0.2377], ["O", 0.6469, 0.2325, 0.763], ["O", 0.6827, 0.4658, 0.7671], ["Hf", 0.7399, 0.6136, 0.8694], ["O", 0.3769, 0.6299, 0.6753], ["Al", 0.7872, 0.1655, 0.475], ["O", 0.8058, 0.001, 0.4655], ["Al", 0.6136, 0.0861, 0.8218], ["O", 0.0165, 0.7512, 0.9664], ["Hf", 0.381, 0.118, 0.6559], ["O", 0.087, 0.8376, 0.7449], ["O", 0.8911, 0.8759, 0.263], ["Hf", 0.2215, 0.4156, 0.9409], ["Al", 0.1097, 0.7314, 0.5166], ["Hf", 0.2012, 0.2926, 0.4859], ["O", 0.2362, 0.2444, 0.9874], ["Al", 0.0212, 0.5892, 0.9452], ["Al", 0.3639, 0.4681, 0.6855], ["O", 0.9347, 0.6255, 0.7974], ["O", 0.4359, 0.7764, 0.3799], ["O", 0.4621, 0.9736, 0.1031], ["O", 0.8892, 0.5742, 0.5546], ["Al", 0.9454, 0.2816, 0.2408], ["O", 0.208, 0.3705, 0.3049], ["O", 0.9745, 0.4451, 0.2756], ["Hf", 0.6352, 0.3124, 0.1396], ["Al", 0.3584, 0.8966, 0.4587], ["O", 0.0933, 0.4883, 0.0571], ["O", 0.6462, 0.4936, 0.1878], ["O", 0.9678, 0.6778, 0.1851], ["Al", 0.701, 0.8472, 0.6688], ["Al", 0.93, 0.9546, 0.5589], ["O", 0.1539, 0.1374, 0.4073], ["Al", 0.3473, 0.3457, 0.222], ["O", 0.6244, 0.194, 0.4574], ["O", 0.3736, 0.4401, 0.8433], ["Al", 0.7536, 0.33, 0.6836], ["O", 0.0493, 0.1785, 0.1633], ["O", 0.4852, 0.2836, 0.0298], ["O", 0.537, 0.5517, 0.4753], ["O", 0.3056, 0.4545, 0.5341], ["Hf", 0.864, 0.8322, 0.0752], ["Hf", 0.8318, 0.5486, 0.2048], ["O", 0.955, 0.2283, 0.9303], ["O", 0.48, 0.3575, 0.6652], ["O", 0.8024, 0.7977, 0.8963], ["O", 0.6177, 0.1446, 0.2072], ["O", 0.102, 0.0913, 0.843], ["Hf", 0.1814, 0.0693, 0.2482], ["Al", 0.8574, 0.3484, 0.9673], ["O", 0.3426, 0.1797, 0.2083], ["O", 0.9875, 0.9647, 0.0295], ["O", 0.2273, 0.2119, 0.6558], ["O", 0.1743, 0.5991, 0.8696], ["O", 0.7055, 0.8919, 0.1466], ["Hf", 0.7172, 0.6069, 0.5276], ["O", 0.2777, 0.8246, 0.9128], ["Al", 0.0199, 0.7926, 0.3065], ["Al", 0.4575, 0.8673, 0.2365], ["O", 0.8625, 0.8713, 0.6791], ["Al", 0.9384, 0.7926, 0.803], ["O", 0.127, 0.8923, 0.2348], ["Al", 0.3534, 0.6197, 0.1629], ["O", 0.8891, 0.3734, 0.765], ["O", 0.6969, 0.3385, 0.9677], ["O", 0.6175, 0.967, 0.7214], ["O", 0.2142, 0.0286, 0.0564], ["Hf", 0.1581, 0.8471, 0.0451], ["O", 0.8307, 0.3349, 0.1381], ["O", 0.6825, 0.7957, 0.5133], ["Hf", 0.3728, 0.6289, 0.4739], ["O", 0.5741, 0.9506, 0.3189], ["O", 0.5776, 0.5631, 0.9492], ["O", 0.445, 0.1244, 0.8355], ["O", 0.3413, 0.9718, 0.3136], ["Hf", 0.3736, 0.1282, 0.0128], ["O", 0.6899, 0.6883, 0.7062], ["O", 0.317, 0.5744, 0.3116], ["Al", 0.0564, 0.1172, 0.0008], ["O", 0.1294, 0.6267, 0.632], ["O", 0.8758, 0.5116, 0.9823], ["Al", 0.5997, 0.6191, 0.0965], ["O", 0.7053, 0.4058, 0.5415], ["O", 0.7631, 0.6569, 0.3436], ["O", 0.1137, 0.384, 0.7966], ["Hf", 0.0151, 0.2262, 0.7315], ["O", 0.0102, 0.8457, 0.4706], ["O", 0.3331, 0.4671, 0.1099], ["Hf", 0.4861, 0.1191, 0.3506], ["O", 0.8419, 0.2035, 0.6228]]}, "structure_after_r2scan": {"lattice_angstrom": [[11.283, 0.012, -0.006], [0.012, 10.79, 0.013], [-0.006, 0.013, 10.928]], "sites_fractional": [["Al", 0.1373, 0.9956, 0.7243], ["O", 0.4933, 0.3374, 0.2985], ["O", 0.2844, 0.9529, 0.6969], ["Hf", 0.5388, 0.3597, 0.4895], ["O", 0.6688, 0.0754, 0.9667], ["Hf", 0.7333, 0.8666, 0.3492], ["O", 0.0311, 0.0603, 0.624], ["O", 0.2571, 0.7865, 0.5147], ["Hf", 0.2409, 0.7367, 0.7647], ["O", 0.7448, 0.6729, 0.0757], ["O", 0.2175, 0.6904, 0.1379], ["O", 0.0935, 0.6595, 0.3666], ["O", 0.3969, 0.2258, 0.4862], ["Hf", 0.003, 0.4995, 0.6685], ["O", 0.0549, 0.3401, 0.5774], ["Al", 0.6217, 0.0171, 0.102], ["O", 0.8704, 0.2216, 0.3622], ["Hf", 0.5535, 0.3854, 0.8536], ["O", 0.479, 0.7112, 0.147], ["O", 0.4393, 0.0016, 0.5113], ["Hf", 0.1319, 0.5283, 0.2391], ["O", 0.6412, 0.2374, 0.7617], ["O", 0.6878, 0.473, 0.7626], ["Hf", 0.7446, 0.618, 0.8713], ["O", 0.3725, 0.6373, 0.6741], ["Al", 0.7843, 0.1664, 0.4765], ["O", 0.8058, 0.0004, 0.4684], ["Al", 0.6124, 0.0892, 0.8229], ["O", 0.017, 0.7523, 0.9669], ["Hf", 0.3856, 0.098, 0.6595], ["O", 0.0842, 0.8412, 0.7461], ["O", 0.8888, 0.8835, 0.2657], ["Hf", 0.2202, 0.4177, 0.9392], ["Al", 0.1109, 0.7291, 0.5099], ["Hf", 0.2079, 0.2855, 0.4979], ["O", 0.2376, 0.2433, 0.9841], ["Al", 0.0227, 0.5888, 0.9441], ["Al", 0.3632, 0.4736, 0.6881], ["O", 0.9346, 0.6259, 0.7974], ["O", 0.4344, 0.7713, 0.3721], ["O", 0.468, 0.9745, 0.0972], ["O", 0.8847, 0.568, 0.5575], ["Al", 0.941, 0.2795, 0.2401], ["O", 0.2068, 0.364, 0.3111], ["O", 0.9734, 0.4443, 0.2698], ["Hf", 0.635, 0.3128, 0.1333], ["Al", 0.3519, 0.8918, 0.4429], ["O", 0.0955, 0.4893, 0.0577], ["O", 0.6472, 0.4942, 0.1865], ["O", 0.9584, 0.6856, 0.1817], ["Al", 0.7046, 0.8545, 0.6654], ["Al", 0.931, 0.956, 0.5579], ["O", 0.1721, 0.126, 0.4153], ["Al", 0.3474, 0.3508, 0.2325], ["O", 0.625, 0.1886, 0.4562], ["O", 0.3706, 0.4433, 0.8453], ["Al", 0.7522, 0.3321, 0.6866], ["O", 0.0507, 0.1812, 0.1661], ["O", 0.4907, 0.2847, 0.021], ["O", 0.5389, 0.5535, 0.4778], ["O", 0.3026, 0.4536, 0.5393], ["Hf", 0.866, 0.836, 0.0766], ["Hf", 0.8311, 0.5491, 0.2005], ["O", 0.9505, 0.2246, 0.9342], ["O", 0.4858, 0.3758, 0.6671], ["O", 0.8082, 0.8031, 0.8969], ["O", 0.6156, 0.1452, 0.2062], ["O", 0.0987, 0.0918, 0.8438], ["Hf", 0.1839, 0.0727, 0.2478], ["Al", 0.8552, 0.349, 0.9637], ["O", 0.3455, 0.1837, 0.2076], ["O", 0.9901, 0.9668, 0.0332], ["O", 0.2408, 0.1985, 0.6614], ["O", 0.1701, 0.5999, 0.8648], ["O", 0.7078, 0.8928, 0.1467], ["Hf", 0.7165, 0.6061, 0.5323], ["O", 0.2745, 0.8205, 0.9191], ["Al", 0.014, 0.7962, 0.3059], ["Al", 0.4603, 0.8655, 0.2293], ["O", 0.8625, 0.876, 0.6796], ["Al", 0.94, 0.7963, 0.8032], ["O", 0.1228, 0.8953, 0.2381], ["Al", 0.3517, 0.6182, 0.1653], ["O", 0.885, 0.3737, 0.7713], ["O", 0.6984, 0.3473, 0.9634], ["O", 0.6155, 0.9724, 0.7164], ["O", 0.2162, 0.0277, 0.0579], ["Hf", 0.1552, 0.8454, 0.0487], ["O", 0.826, 0.3304, 0.1379], ["O", 0.6833, 0.7968, 0.5129], ["Hf", 0.3766, 0.6273, 0.474], ["O", 0.5731, 0.9468, 0.3167], ["O", 0.5784, 0.5675, 0.9446], ["O", 0.4471, 0.1138, 0.8379], ["O", 0.3429, 0.968, 0.299], ["Hf", 0.3737, 0.1302, 0.0133], ["O", 0.6949, 0.6953, 0.7086], ["O", 0.3185, 0.5643, 0.3138], ["Al", 0.0568, 0.1182, 0.0026], ["O", 0.1261, 0.6269, 0.6293], ["O", 0.8804, 0.5132, 0.9873], ["Al", 0.5994, 0.6203, 0.0941], ["O", 0.7059, 0.4016, 0.5398], ["O", 0.7632, 0.6577, 0.3432], ["O", 0.1058, 0.3799, 0.8025], ["Hf", 0.0044, 0.2244, 0.7375], ["O", 0.0091, 0.8442, 0.4711], ["O", 0.3307, 0.4636, 0.1103], ["Hf", 0.4874, 0.118, 0.35], ["O", 0.8378, 0.2025, 0.6267]]}, "run_times": ["r²SCAN and HSE06 on the channel's crystal in our DFT code (8 atoms): 44 s on 16 vCPUs (Intel Xeon).", "melt, quench and vibrations of the glass with PET-MAD, 6 runs (110 atoms): 1,183 to 3,055 s each on 4 vCPUs (AMD EPYC, Intel Xeon).", "r²SCAN relaxation of the glass in our DFT code, 6 runs (110 atoms): 103 to 421 s each on 16 vCPUs (AMD EPYC, Intel Xeon).", "levels of the glass in our DFT code, once with HSE06 and twice with dielectric-dependent PBE0, 6 runs (110 atoms): 289 to 497 s each on 16 vCPUs (AMD EPYC).", "melt and quench of the insulator on the channel with PET-MAD, 10 runs (236 atoms): 533 to 1,463 s each on 16 vCPUs (AMD EPYC, Intel Xeon).", "r²SCAN relaxation of the stack in our DFT code, 10 runs (236 atoms): 237 to 532 s each on 16 vCPUs (AMD EPYC, Intel Xeon)."]}